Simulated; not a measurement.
{"material": "amorphous Al₂Hf₂O₇ on monolayer MoS₂", "family": "amorphous insulators on monolayer channels", "design": {"channel": "MoS2", "host": "Hf", "guest": "Al", "share": 0.5, "nitrogen": 0}, "what": "one periodic stack of amorphous Al₂Hf₂O₇ and monolayer MoS₂, with two interfaces", "formula": "Al22Hf22Mo12H8O81S24", "method": "A stack is periodic, with one perfect trigonal prismatic sheet of 12 formula units between the two faces of a film of the insulator. The film was melted and quenched alone by the learned potential PET-MAD, with every mass set to 25 u, and four hydrogens on each face, which extra anions balance (two H₂O in an oxide). Restraints kept it within 21 Å, the anions apart, and each hydrogen on an anion near its face. That potential, with D3's dispersion, laid the sheet on the film and set the stack's height. Then r²SCAN+rVV10 relaxed its atoms for up to about eight steps at Γ, and r²SCAN at one other k-point lined up the sheet and the film's middle by the potentials at their atoms. The insulator's edges are medians over 6 cells of the glass alone, which PET-MAD quenched and r²SCAN relaxed. They are from PBE0 with 1/ε∞ of exact exchange, in one snapshot of PET-MAD's zero-point and 300 K vibrations. The sheet is cut from the 2H crystal, as r²SCAN+rVV10 relaxes that. Its edges are the free sheet's in HSE06, each moved as spin–orbit coupling moves r²SCAN's. The code is our DFT code, but for the crystal, the spin–orbit shifts and the glass's ε∞, which are VASP's.", "check_against_measurements": {"summary": "This method failed its check, against 20 barriers for holes by photoemission on MoS₂ and WS₂ of one or more layers. A change of insulator was 1.31 eV off (root mean square), where 0.5 was allowed and predicting no change gives 1.28. The values were 1.0 eV off, and the worst, one each of TiO₂ and ZnO, 2.5 eV. Three changes of channel on silica were 0.95 eV off, against 0.57. Six conduction edges by internal photoemission were from 0.4 eV too low to 1.4 eV too high. These figures are from before hydrogen was tethered to the anions in the melt. The channel's gap, which the barrier for electrons subtracts, is unchecked, as are the density, the permittivity and the bonds.", "properties": {}}, "caveats": ["The barriers rest on the dipoles of the film's faces, which the potential and the assumed amount of hydrogen set, and the standard errors leave that out. The potential feels no long-range field, and nothing keeps a film unpolarised. So a stack's barriers are for the film's middle, between faces whose own can differ by 2 eV. An insulator that is grown on a sheet may meet it quite differently, and its screening of the sheet's gap isn't included.", "A stack has a gap if r²SCAN gives it over 0.3 eV at its one k-point. The others are averaged in, and the mean is unsound if they are the majority.", "By our own rule, a cell is partly crystallised if its cations' strongest Bragg peak is over half a perfect crystal's. Glassy ones have 0.15 to 0.4 of it, and some lie between.", "The hybrid's gaps of these glasses can miss those of real films by about 2 eV either way. Silica's is 9.9 eV against a measured 8.9 (Afanas'ev and Stesmans, 2000).", "The quick quench leaves defects in some films, such as molecules of water, or silicon with under four anions."], "against_photoemission": "This very pair wasn't compared. In the check's Al₀.₅₇Hf₀.₄₃O₁.₇₂ on multilayer MoS₂, the barrier for holes is 0.18 eV below one group's measured value. This design may miss by another amount.", "this_stack": {"electron_barrier_ev": 1.785, "hole_barrier_ev": 2.769, "r2scan_gap_at_one_k_point_ev": 2.135}, "mean_of_all_stacks": {"electron_barrier_ev": 2.344, "hole_barrier_ev": 2.21, "percent_with_a_gap": 100.0}, "partly_crystallised": false, "strongest_bragg_peak_of_the_cations": 0.202, "closest_pair_across_without_hydrogen": {"atoms": "S–O", "angstrom": 2.91}, "hydrogens_on_no_anion": 0, "oxygens_with_two_or_more_hydrogens": 0, "quench_ps": 14.1, "structure_from_learned_potential": {"lattice_angstrom": [[11.0, 0.0, 0.0], [-5.5, 9.526, 0.0], [0.0, 0.0, 26.908]], "sites_fractional": [["Mo", 0.1682, 0.6659, 0.0609], ["S", 0.8344, 0.3318, 0.0039], ["S", 0.8355, 0.3346, 0.1194], ["Mo", 0.3346, 0.0, 0.0614], ["S", 0.0013, 0.6662, 0.003], ["S", 0.0011, 0.6647, 0.118], ["Mo", 0.1681, 0.1675, 0.0614], ["S", 0.8335, 0.8337, 0.0039], ["S", 0.8345, 0.8331, 0.1191], ["Mo", 0.3347, 0.4994, 0.0619], ["S", 0.001, 0.1666, 0.004], ["S", 0.002, 0.1673, 0.1195], ["Mo", 0.501, 0.8332, 0.062], ["S", 0.1686, 0.4988, 0.0038], ["S", 0.1679, 0.5002, 0.1193], ["Mo", 0.5002, 0.3328, 0.0617], ["S", 0.1685, 0.0008, 0.0037], ["S", 0.1683, 0.001, 0.1185], ["Mo", 0.6668, 0.6663, 0.0616], ["S", 0.3349, 0.3338, 0.0039], ["S", 0.3343, 0.3331, 0.1195], ["Mo", 0.8349, 0.0009, 0.062], ["S", 0.5005, 0.6666, 0.0042], ["S", 0.5011, 0.6665, 0.1197], ["Mo", 0.6676, 0.167, 0.0623], ["S", 0.3359, 0.834, 0.0037], ["S", 0.333, 0.833, 0.1192], ["Mo", 0.8342, 0.4991, 0.0609], ["S", 0.5014, 0.1668, 0.0042], ["S", 0.5, 0.1667, 0.1196], ["Mo", 0.0014, 0.833, 0.061], ["S", 0.6664, 0.4996, 0.0038], ["S", 0.6682, 0.5, 0.1191], ["Mo", 0.0016, 0.3328, 0.0617], ["S", 0.668, 0.0013, 0.005], ["S", 0.668, 0.0005, 0.1201], ["O", 0.7197, 0.5209, 0.4246], ["O", 0.2983, 0.8949, 0.6619], ["O", 0.1999, 0.2384, 0.5566], ["O", 0.4568, 0.097, 0.5742], ["Al", 0.538, 0.9993, 0.5851], ["O", 0.6463, 0.3724, 0.605], ["O", 0.2953, 0.7774, 0.7562], ["O", 0.6533, 0.0314, 0.5309], ["Al", 0.3482, 0.1312, 0.4289], ["Al", 0.1636, 0.2116, 0.6216], ["Hf", 0.4048, 0.4605, 0.6988], ["O", 0.2386, 0.1002, 0.6166], ["Al", 0.5019, 0.2229, 0.7468], ["Hf", 0.6055, 0.7392, 0.306], ["O", 0.2726, 0.5002, 0.7456], ["O", 0.007, 0.8012, 0.209], ["O", 0.6574, 0.717, 0.4625], ["O", 0.647, 0.3941, 0.3213], ["O", 0.9036, 0.3917, 0.5703], ["O", 0.0733, 0.3288, 0.4793], ["O", 0.6878, 0.8164, 0.3758], ["O", 0.1295, 0.8914, 0.8059], ["O", 0.7252, 0.979, 0.7134], ["O", 0.6735, 0.2322, 0.742], ["O", 0.8205, 0.0264, 0.3161], ["Hf", 0.3025, 0.4759, 0.3315], ["Hf", 0.3146, 0.1246, 0.5465], ["O", 0.959, 0.7944, 0.6153], ["O", 0.1115, 0.6847, 0.5261], ["Hf", 0.6913, 0.2755, 0.6654], ["O", 0.4252, 0.8234, 0.5818], ["Al", 0.0402, 0.0969, 0.4352], ["Hf", 0.7835, 0.1327, 0.7641], ["O", 0.1872, 0.522, 0.2874], ["O", 0.6779, 0.0385, 0.8206], ["O", 0.2202, 0.1763, 0.4575], ["Al", 0.6822, 0.8011, 0.6918], ["O", 0.2236, 0.2714, 0.335], ["Al", 0.3931, 0.6921, 0.5426], ["O", 0.7658, 0.1892, 0.4364], ["Hf", 0.057, 0.4811, 0.5246], ["Hf", 0.7008, 0.8757, 0.5103], ["O", 0.1534, 0.4701, 0.3808], ["O", 0.1861, 0.0594, 0.7108], ["Al", 0.619, 0.1179, 0.48], ["Hf", 0.7419, 0.0281, 0.391], ["Al", 0.7534, 0.3961, 0.5538], ["O", 0.0194, 0.9631, 0.3952], ["Al", 0.3061, 0.052, 0.6682], ["O", 0.0457, 0.1805, 0.245], ["O", 0.7381, 0.8886, 0.6318], ["O", 0.5982, 0.9171, 0.4464], ["O", 0.4122, 0.6999, 0.3523], ["O", 0.9044, 0.4493, 0.3682], ["Al", 0.9217, 0.59, 0.4189], ["O", 0.1212, 0.6936, 0.4116], ["O", 0.977, 0.0935, 0.627], ["O", 0.1306, 0.5829, 0.6779], ["Al", 0.1053, 0.8806, 0.3613], ["O", 0.9583, 0.0702, 0.7747], ["O", 0.7588, 0.7231, 0.28], ["O", 0.4817, 0.185, 0.6809], ["Hf", 0.9501, 0.7446, 0.276], ["O", 0.0452, 0.7632, 0.7158], ["O", 0.498, 0.7421, 0.8089], ["Hf", 0.8686, 0.6644, 0.6762], ["O", 0.1475, 0.7887, 0.3147], ["O", 0.0565, 0.9491, 0.3049], ["O", 0.9435, 0.735, 0.4644], ["Hf", 0.4857, 0.7034, 0.4204], ["O", 0.2533, 0.5157, 0.544], ["Hf", 0.972, 0.3473, 0.4168], ["O", 0.9197, 0.7125, 0.3678], ["O", 0.8316, 0.7983, 0.7194], ["O", 0.9754, 0.1734, 0.3899], ["O", 0.4152, 0.4211, 0.6253], ["O", 0.8252, 0.4734, 0.6838], ["O", 0.4488, 0.5721, 0.2674], ["O", 0.1893, 0.3283, 0.6716], ["Hf", 0.0356, 0.1162, 0.3122], ["O", 0.5959, 0.9011, 0.2616], ["Al", 0.1991, 0.7555, 0.6992], ["O", 0.4038, 0.0841, 0.7831], ["O", 0.942, 0.4752, 0.4649], ["O", 0.6117, 0.0468, 0.3493], ["Hf", 0.972, 0.7567, 0.538], ["O", 0.5801, 0.8641, 0.9095], ["Al", 0.298, 0.913, 0.7987], ["O", 0.6742, 0.6295, 0.6499], ["Hf", 0.0373, 0.9308, 0.7527], ["O", 0.4813, 0.3737, 0.7406], ["O", 0.4662, 0.3685, 0.5169], ["O", 0.7804, 0.5701, 0.5428], ["Al", 0.5463, 0.8807, 0.8479], ["O", 0.8663, 0.9783, 0.4582], ["O", 0.6635, 0.2969, 0.5007], ["O", 0.7802, 0.2464, 0.2766], ["O", 0.488, 0.2994, 0.4159], ["Al", 0.5916, 0.4409, 0.3719], ["O", 0.6752, 0.1028, 0.628], ["Hf", 0.2766, 0.3734, 0.4976], ["Al", 0.7955, 0.3915, 0.3065], ["O", 0.3777, 0.5095, 0.4458], ["Hf", 0.1023, 0.5958, 0.3318], ["O", 0.5051, 0.6796, 0.7083], ["O", 0.4278, 0.0613, 0.4718], ["O", 0.8837, 0.2443, 0.6853], ["O", 0.935, 0.5521, 0.2821], ["O", 0.5529, 0.682, 0.5492], ["Hf", 0.0813, 0.4067, 0.7073], ["Al", 0.3931, 0.6846, 0.7589], ["O", 0.5217, 0.5504, 0.359], ["Al", 0.8977, 0.9171, 0.6077], ["O", 0.3589, 0.7387, 0.4785], ["Hf", 0.5852, 0.5266, 0.5876], ["O", 0.8717, 0.8809, 0.5439], ["O", 0.1722, 0.9366, 0.5175], ["Al", 0.5959, 0.3927, 0.4693], ["O", 0.253, 0.9654, 0.4026], ["Al", 0.8076, 0.0727, 0.6548], ["Al", 0.698, 0.0736, 0.2923], ["Hf", 0.8303, 0.7869, 0.418], ["O", 0.9736, 0.3361, 0.7762], ["Hf", 0.2395, 0.8289, 0.4652], ["O", 0.3801, 0.8863, 0.8532], ["H", 0.4784, 0.5181, 0.2477], ["H", 0.0551, 0.8899, 0.1922], ["H", 0.0277, 0.2502, 0.2309], ["H", 0.5068, 0.8735, 0.2461], ["H", 0.3747, 0.9318, 0.883], ["H", 0.0173, 0.3807, 0.8069], ["H", 0.6661, 0.8663, 0.9172], ["H", 0.0285, 0.1411, 0.796]]}, "structure_after_r2scan": {"lattice_angstrom": [[11.0, 0.0, 0.0], [-5.5, 9.526, 0.0], [0.0, 0.0, 26.908]], "sites_fractional": [["Mo", 0.2291, 0.6843, 0.0625], ["S", 0.8951, 0.3506, 0.0048], ["S", 0.8959, 0.3516, 0.121], ["Mo", 0.3954, 0.0174, 0.0633], ["S", 0.0622, 0.6841, 0.0043], ["S", 0.0626, 0.6831, 0.12], ["Mo", 0.2286, 0.1846, 0.063], ["S", 0.8946, 0.8508, 0.0044], ["S", 0.8941, 0.8515, 0.1199], ["Mo", 0.3954, 0.5178, 0.063], ["S", 0.0628, 0.185, 0.0047], ["S", 0.0618, 0.1844, 0.1208], ["Mo", 0.5621, 0.8512, 0.0629], ["S", 0.2292, 0.5176, 0.0047], ["S", 0.2287, 0.5178, 0.121], ["Mo", 0.5619, 0.3509, 0.0632], ["S", 0.2291, 0.0177, 0.005], ["S", 0.2274, 0.0168, 0.1208], ["Mo", 0.7281, 0.6842, 0.0627], ["S", 0.3956, 0.351, 0.0051], ["S", 0.3952, 0.3512, 0.1213], ["Mo", 0.8956, 0.0183, 0.0626], ["S", 0.5616, 0.6844, 0.0049], ["S", 0.5621, 0.6846, 0.121], ["Mo", 0.7288, 0.1847, 0.0632], ["S", 0.3959, 0.8517, 0.0049], ["S", 0.3953, 0.8505, 0.1211], ["Mo", 0.8955, 0.5175, 0.0626], ["S", 0.5617, 0.1841, 0.0052], ["S", 0.5621, 0.1843, 0.1213], ["Mo", 0.0613, 0.8501, 0.0625], ["S", 0.7279, 0.5171, 0.0049], ["S", 0.7294, 0.5183, 0.121], ["Mo", 0.0622, 0.3512, 0.0628], ["S", 0.7291, 0.0188, 0.0053], ["S", 0.7292, 0.018, 0.121], ["O", 0.7058, 0.5175, 0.4237], ["O", 0.2762, 0.8879, 0.6615], ["O", 0.1834, 0.233, 0.5556], ["O", 0.4418, 0.0936, 0.573], ["Al", 0.523, 0.9961, 0.5844], ["O", 0.6292, 0.3693, 0.6045], ["O", 0.2747, 0.7725, 0.7561], ["O", 0.6378, 0.027, 0.5299], ["Al", 0.3318, 0.1266, 0.4281], ["Al", 0.1507, 0.2097, 0.621], ["Hf", 0.3925, 0.4621, 0.6966], ["O", 0.2213, 0.0942, 0.616], ["Al", 0.4852, 0.2204, 0.7455], ["Hf", 0.5905, 0.7301, 0.3047], ["O", 0.2585, 0.4967, 0.7454], ["O", 0.0031, 0.7921, 0.2096], ["O", 0.6414, 0.7107, 0.4621], ["O", 0.6335, 0.3852, 0.3214], ["O", 0.8869, 0.389, 0.5705], ["O", 0.0557, 0.3236, 0.4793], ["O", 0.6688, 0.8069, 0.375], ["O", 0.1112, 0.8896, 0.805], ["O", 0.7088, 0.9774, 0.7123], ["O", 0.6567, 0.2289, 0.7411], ["O", 0.8051, 0.016, 0.3163], ["Hf", 0.2867, 0.4646, 0.3336], ["Hf", 0.2974, 0.119, 0.5461], ["O", 0.9349, 0.7843, 0.6147], ["O", 0.0935, 0.6787, 0.5253], ["Hf", 0.6756, 0.2718, 0.6648], ["O", 0.4094, 0.8203, 0.5812], ["Al", 0.0239, 0.0903, 0.434], ["Hf", 0.7666, 0.1294, 0.7636], ["O", 0.1683, 0.5049, 0.2884], ["O", 0.6603, 0.0352, 0.8198], ["O", 0.2028, 0.1702, 0.4566], ["Al", 0.6633, 0.7996, 0.6913], ["O", 0.2087, 0.2599, 0.3402], ["Al", 0.3768, 0.6881, 0.5424], ["O", 0.7466, 0.182, 0.4353], ["Hf", 0.0392, 0.4754, 0.5244], ["Hf", 0.6852, 0.8702, 0.5097], ["O", 0.1356, 0.4605, 0.3815], ["O", 0.1666, 0.054, 0.7101], ["Al", 0.6015, 0.1133, 0.4794], ["Hf", 0.724, 0.0204, 0.3904], ["Al", 0.7359, 0.3915, 0.5534], ["O", 0.0017, 0.9595, 0.3919], ["Al", 0.2877, 0.0465, 0.6681], ["O", 0.0356, 0.1857, 0.2502], ["O", 0.7232, 0.8851, 0.631], ["O", 0.5825, 0.9102, 0.4461], ["O", 0.3922, 0.6889, 0.3529], ["O", 0.8892, 0.4439, 0.3684], ["Al", 0.9072, 0.5849, 0.4183], ["O", 0.1052, 0.6859, 0.4118], ["O", 0.9625, 0.0911, 0.6263], ["O", 0.1124, 0.5768, 0.6784], ["Al", 0.0913, 0.8752, 0.3599], ["O", 0.9403, 0.0676, 0.7736], ["O", 0.7449, 0.7155, 0.2798], ["O", 0.4642, 0.1796, 0.6797], ["Hf", 0.9369, 0.7363, 0.276], ["O", 0.0237, 0.7579, 0.7151], ["O", 0.4774, 0.7396, 0.8098], ["Hf", 0.8455, 0.6593, 0.6766], ["O", 0.1341, 0.7808, 0.315], ["O", 0.0445, 0.9423, 0.303], ["O", 0.9294, 0.7323, 0.4634], ["Hf", 0.4688, 0.6971, 0.4204], ["O", 0.2376, 0.5119, 0.5429], ["Hf", 0.9537, 0.3401, 0.4172], ["O", 0.9068, 0.7083, 0.367], ["O", 0.8099, 0.7937, 0.7196], ["O", 0.9571, 0.167, 0.3895], ["O", 0.3931, 0.4116, 0.6229], ["O", 0.8053, 0.4698, 0.6839], ["O", 0.4305, 0.5656, 0.268], ["O", 0.1744, 0.3259, 0.6711], ["Hf", 0.021, 0.1068, 0.3151], ["O", 0.5823, 0.894, 0.2602], ["Al", 0.1777, 0.7494, 0.6991], ["O", 0.3867, 0.0801, 0.781], ["O", 0.9245, 0.4696, 0.4648], ["O", 0.5945, 0.0363, 0.3477], ["Hf", 0.9542, 0.7509, 0.5374], ["O", 0.5605, 0.8691, 0.91], ["Al", 0.2795, 0.9104, 0.7979], ["O", 0.6458, 0.6188, 0.6514], ["Hf", 0.0175, 0.9266, 0.752], ["O", 0.4659, 0.3723, 0.7381], ["O", 0.4504, 0.3663, 0.5162], ["O", 0.7608, 0.5639, 0.5406], ["Al", 0.5272, 0.8801, 0.8482], ["O", 0.8504, 0.971, 0.457], ["O", 0.6472, 0.2925, 0.5001], ["O", 0.7689, 0.2393, 0.2773], ["O", 0.4737, 0.2951, 0.4162], ["Al", 0.5767, 0.4332, 0.3714], ["O", 0.6609, 0.1002, 0.6268], ["Hf", 0.2589, 0.3687, 0.497], ["Al", 0.7822, 0.384, 0.3065], ["O", 0.3593, 0.5017, 0.444], ["Hf", 0.0896, 0.5876, 0.3318], ["O", 0.4865, 0.6807, 0.7081], ["O", 0.4109, 0.0561, 0.471], ["O", 0.8688, 0.2422, 0.6845], ["O", 0.9215, 0.5443, 0.2823], ["O", 0.5364, 0.6778, 0.5484], ["Hf", 0.0672, 0.4025, 0.7079], ["Al", 0.3747, 0.6813, 0.7592], ["O", 0.507, 0.5421, 0.3577], ["Al", 0.8828, 0.9143, 0.6069], ["O", 0.3423, 0.7339, 0.4782], ["Hf", 0.5657, 0.5198, 0.587], ["O", 0.8576, 0.8781, 0.543], ["O", 0.1546, 0.9308, 0.5174], ["Al", 0.5821, 0.3915, 0.4693], ["O", 0.2347, 0.9599, 0.4023], ["Al", 0.7937, 0.0709, 0.654], ["Al", 0.6849, 0.0652, 0.2911], ["Hf", 0.8139, 0.7808, 0.4167], ["O", 0.9566, 0.3306, 0.7764], ["Hf", 0.2211, 0.8229, 0.4651], ["O", 0.3604, 0.8849, 0.8526], ["H", 0.4397, 0.5141, 0.2406], ["H", 0.0757, 0.8785, 0.1956], ["H", 0.0283, 0.2639, 0.2378], ["H", 0.4949, 0.8675, 0.2435], ["H", 0.3498, 0.9228, 0.8834], ["H", 0.9911, 0.3785, 0.8075], ["H", 0.6547, 0.9025, 0.921], ["H", 0.011, 0.1403, 0.7943]]}, "definitions": "The barrier for holes is the channel's valence edge less the insulator's, and that for electrons is the insulator's conduction edge less the channel's. By our own rule, the glass's valence edge passes over one filled level for every 20 anions, which in oxides usually puts it 0.2 to 0.7 eV under the highest, and with nitrogen can put it further. Its conduction edge passes over up to as many empty levels that are spread over fewer than ten atoms.", "run_times": ["r²SCAN and HSE06 on the channel in our DFT code, 2 runs (3 to 12 atoms): 8 to 30 s each on 16 vCPUs (AMD EPYC, Intel Xeon).", "melt, quench and vibrations of the glass with PET-MAD, 6 runs (110 atoms): 1,183 to 3,055 s each on 4 vCPUs (AMD EPYC, Intel Xeon).", "r²SCAN relaxation of the glass in our DFT code, 6 runs (110 atoms): 103 to 421 s each on 16 vCPUs (AMD EPYC, Intel Xeon).", "levels of the glass in our DFT code, once with HSE06 and twice with dielectric-dependent PBE0, 6 runs (110 atoms): 289 to 497 s each on 16 vCPUs (AMD EPYC).", "melt and quench of the film with PET-MAD, 16 runs (133 atoms): 1,150 to 2,644 s each on 4 vCPUs (AMD EPYC, Intel Xeon).", "relaxation of the sheet on the film with PET-MAD and D3, 16 runs (169 atoms): 269 to 745 s each on 4 vCPUs (AMD EPYC, Intel Xeon).", "r²SCAN+rVV10 relaxation of the stack in our DFT code, 16 runs (169 atoms): 70 to 185 s each on 16 vCPUs (AMD EPYC, Intel Xeon)."]}